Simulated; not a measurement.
{"material": "amorphous SiO₂/largely crystalline HfO₂ with an oxide layer of 75% Sr and 25% Mg", "family": "dipole layers between amorphous silica and largely crystalline hafnia", "design": {"dopant": "Mg", "codopant": "Sr", "share": 75}, "added_cations_1e14_per_cm2": {"Mg": 1.81, "Sr": 5.44}, "method": "Learned potentials made this structure. NEP89 quenched the two films, and PET-MAD relaxed them, and then, with every mass set to 25 u, melted the middle of the stack at 5000 K, held it at 3200 K for 4.5 ps, cooled it to 1400 K in 9 ps and then to 100 K, and relaxed it. r²SCAN at 500 eV (PAW, Γ point, dipole correction) then relaxed it for up to 12 steps, towards 0.12 eV/Å. Atoms tagged 0 stayed where the potentials put them, and those tagged 2 moved as one body. The undoped stacks' and crystalline oxides' values were calculated beforehand in the DFT code, with the same PAW files. A threshold shift is the vacuum step of a blank, which is the same stack with a layer of HfO₂, less this stack's.", "check_against_measurements": "This method missed its check: for six elements, differences between mean shifts were 0.32 V off, where 0.25 was allowed and predicting no change gives 0.44. That supports a large change's direction, and not its size. The other quantities are unchecked. Measured with Sr alone, in other stacks: the most negative of five caps of unknown dose (Kirsch et al., Applied Physics Letters, 2008), whose shifts were 0.25 to 0.6 V in size (Sivasubramani et al., VLSI Symposium 2007).", "limits": "There is no silicon channel, gate metal or fixed charge, and the layer was put at the interface by hand. The potentials have no explicit long-range electrostatics. PET-MAD's energies favour large dipoles more than r²SCAN's do, so it probably exaggerates differences between layers. The slab's free faces can set its gap. The melt's height is fixed by an assumed volume for each oxide, which the added thickness mostly repeats.", "note": "This is one small glass. Its step scatters from glass to glass by 0.6 to 1.2 V, depending on the layer, so only the mean of many is a prediction. A state's shares are as the DFT code divides it among the atoms, and another division would give other shares.", "zero_of_the_shifts": "The blank only adds HfO₂ to HfO₂, which should shift nothing, yet its vacuum step lies 0.26 ± 0.05 V from that of the stack with no layer, for an unknown cause. So the zero of these shifts is unsure by about that much, and those from the blank were mostly more negative than the measured ones.", "threshold_shift_of_all_cells_V": {"mean": -1.016, "standard_error": 0.078, "cells": 127, "mean_from_the_stack_with_no_layer": -0.744}, "r2SCAN": {"vacuum_step_hafnia_less_silica_eV": -0.732, "slab_gap_eV": 4.152, "highest_filled_state_shares": {"Si": 0.0, "O": 0.95, "Hf": 0.04, "Sr": 0.0, "Mg": 0.0}, "lowest_empty_state_shares": {"Si": 0.06, "O": 0.62, "Hf": 0.07, "Sr": 0.24, "Mg": 0.01}, "threshold_shift_V": -1.67, "largest_force_left_eV_per_angstrom": 0.065, "dopants": {"Mg": {"effective_coordination_number": 4.87, "oxygen_bond_angstrom": 2.054, "share_of_its_oxygens_on_Si": 0.2, "share_of_its_oxygens_on_Hf": 0.8}, "Sr": {"effective_coordination_number": 4.55, "oxygen_bond_angstrom": 2.534, "share_of_its_oxygens_on_Si": 0.62, "share_of_its_oxygens_on_Hf": 0.57}}, "Si_O_Si_bridges": 42, "oxygens_on_one_Si": 12, "O_O_bonds": 0}, "structure_from_the_learned_potentials": {"cell_angstrom": [10.5, 10.5, 29.0], "elements": "Si O O O O O Si Si Si O O Si O O O O Si O Si O O Si Si O O O Si O O Si O O Si Si O Si O Si O O Si Si Si O O O O O Si O O O O O O O O O Si O O O Si O Si O Si O O O Si O Hf Hf Hf O O O O O O O O O O O O Hf Hf Hf O O Hf Hf Hf O Hf Hf O Hf Hf O O O O O Hf O O O Hf Hf O Hf O O O Hf O Hf O O O O O O O O Hf O O O O O O Hf Hf Hf O Hf O O O O Sr Sr Sr O Mg Sr O Sr O O O Mg O O Sr O", "tags": "1110001011101001010110000001010001111000110010010101001010110110100101012222112221122111111211222121212111221111211122122111122222122121222111221111111111111111", "positions_angstrom": [[0.401, 5.071, 10.396], [9.354, 5.158, 9.889], [2.561, 4.072, 13.046], [1.648, 9.165, 5.759], [3.771, 7.743, 5.381], [7.476, 1.032, 6.022], [3.653, 5.314, 13.113], [8.667, 5.42, 8.435], [0.943, 4.207, 13.233], [2.368, 0.831, 11.49], [6.71, 3.72, 10.944], [5.131, 8.196, 6.168], [9.876, 6.396, 16.162], [7.151, 5.95, 8.315], [3.136, 3.356, 7.324], [7.364, 5.709, 12.741], [9.757, 3.975, 6.413], [0.233, 4.273, 11.796], [4.71, 3.02, 7.296], [4.573, 2.241, 11.331], [1.559, 4.334, 9.5], [0.182, 9.459, 6.375], [2.316, 7.725, 6.077], [6.136, 0.165, 8.044], [9.752, 8.157, 6.038], [8.655, 4.036, 7.601], [6.038, 0.501, 6.484], [1.721, 8.853, 11.515], [9.465, 2.635, 5.607], [2.288, 7.394, 11.181], [4.958, 1.707, 6.358], [1.26, 6.576, 5.658], [10.224, 6.617, 6.223], [3.979, 0.745, 11.557], [4.152, 5.396, 14.611], [5.81, 2.535, 10.296], [2.157, 6.716, 16.109], [5.891, 5.716, 7.326], [1.317, 1.88, 8.626], [0.708, 3.971, 7.13], [6.16, 10.308, 9.639], [6.466, 4.413, 12.432], [0.189, 0.71, 8.785], [9.818, 6.382, 7.794], [0.286, 10.473, 13.022], [0.458, 9.828, 7.951], [9.933, 0.17, 5.659], [6.769, 1.223, 10.272], [9.016, 1.282, 6.375], [4.927, 5.019, 12.153], [6.062, 6.858, 6.152], [0.091, 0.289, 10.354], [9.345, 1.273, 7.996], [4.539, 5.926, 8.218], [3.517, 7.482, 10.085], [2.402, 7.455, 7.687], [6.465, 9.154, 13.581], [9.585, 5.311, 5.484], [1.059, 10.36, 11.627], [1.023, 4.352, 16.48], [4.741, 8.423, 7.739], [4.631, 10.287, 10.405], [0.848, 5.797, 15.728], [5.104, 2.772, 8.841], [5.198, 9.94, 14.227], [5.697, 9.625, 5.662], [1.774, 3.389, 8.195], [1.026, 6.534, 10.682], [5.662, 4.224, 6.726], [6.637, 3.372, 13.685], [3.788, 7.325, 8.494], [6.897, 8.991, 10.05], [4.342, 4.577, 23.179], [7.842, 9.829, 23.197], [6.092, 1.912, 22.082], [7.842, 0.797, 21.805], [2.739, 7.413, 19.93], [2.43, 1.335, 15.928], [6.094, 8.535, 23.567], [4.343, 3.324, 21.594], [7.846, 8.578, 21.612], [1.434, 9.769, 17.609], [4.153, 8.859, 14.881], [6.09, 5.724, 23.612], [6.089, 0.478, 23.618], [9.714, 1.135, 15.894], [6.04, 2.192, 19.945], [6.084, 6.224, 18.175], [4.387, 8.856, 19.51], [9.43, 6.334, 18.253], [7.638, 10.234, 17.834], [4.342, 0.796, 21.797], [2.7, 6.29, 18.226], [0.779, 3.304, 19.554], [4.342, 9.831, 23.194], [0.842, 0.798, 21.798], [0.842, 4.578, 23.185], [7.847, 3.569, 19.399], [4.344, 8.576, 21.611], [0.75, 2.347, 15.962], [7.841, 4.576, 23.183], [6.092, 4.676, 19.63], [2.592, 0.481, 23.615], [7.804, 5.052, 17.803], [4.296, 7.56, 17.86], [0.785, 2.011, 17.993], [2.594, 7.167, 22.092], [9.589, 3.285, 23.558], [9.515, 2.212, 19.963], [4.41, 2.282, 17.837], [4.33, 3.599, 19.388], [0.898, 8.846, 19.416], [9.595, 8.537, 23.568], [7.914, 8.977, 19.521], [9.782, 4.659, 19.318], [2.629, 2.143, 19.878], [7.843, 6.052, 21.799], [9.591, 1.915, 22.086], [6.046, 7.447, 19.88], [9.594, 7.168, 22.093], [2.594, 5.725, 23.612], [6.112, 10.016, 19.831], [9.485, 7.466, 19.986], [2.614, 9.977, 19.803], [2.376, 4.628, 19.351], [2.593, 3.285, 23.55], [0.838, 3.325, 21.601], [9.593, 0.48, 23.619], [2.592, 1.914, 22.081], [7.842, 3.325, 21.597], [7.656, 2.299, 17.905], [9.592, 5.725, 23.613], [0.844, 6.05, 21.798], [9.717, 9.95, 19.332], [0.842, 8.575, 21.611], [2.675, 0.795, 18.187], [0.842, 9.832, 23.193], [6.093, 7.167, 22.091], [6.091, 3.283, 23.552], [6.079, 0.948, 18.331], [4.409, 10.25, 17.958], [0.814, 7.109, 18.289], [4.344, 6.05, 21.794], [2.592, 8.537, 23.565], [4.58, 2.626, 15.192], [6.147, 7.604, 11.716], [7.337, 8.85, 15.941], [4.343, 0.314, 13.098], [4.315, 7.036, 15.678], [1.792, 9.469, 15.207], [7.865, 7.621, 18.011], [8.819, 1.325, 13.58], [0.698, 5.571, 14.106], [4.362, 5.046, 17.846], [5.808, 0.481, 15.335], [9.295, 0.969, 18.008], [2.989, 6.702, 12.488], [0.258, 2.98, 14.034], [7.78, 5.182, 15.148], [6.217, 6.681, 16.156]]}, "structure_after_r2SCAN": {"cell_angstrom": [10.5, 10.5, 29.0], "elements": "Si O O O O O Si Si Si O O Si O O O O Si O Si O O Si Si O O O Si O O Si O O Si Si O Si O Si O O Si Si Si O O O O O Si O O O O O O O O O Si O O O Si O Si O Si O O O Si O Hf Hf Hf O O O O O O O O O O O O Hf Hf Hf O O Hf Hf Hf O Hf Hf O Hf Hf O O O O O Hf O O O Hf Hf O Hf O O O Hf O Hf O O O O O O O O Hf O O O O O O Hf Hf Hf O Hf O O O O Sr Sr Sr O Mg Sr O Sr O O O Mg O O Sr O", "tags": "1110001011101001010110000001010001111000110010010101001010110110100101012222112221122111111211222121212111221111211122122111122222122121222111221111111111111111", "positions_angstrom": [[0.43, 5.14, 10.282], [9.36, 5.179, 9.868], [2.48, 4.153, 13.084], [1.648, 9.165, 5.759], [3.771, 7.743, 5.381], [7.476, 1.032, 6.022], [3.58, 5.396, 13.018], [8.667, 5.42, 8.435], [0.841, 4.263, 13.088], [2.412, 0.879, 11.52], [6.684, 3.89, 10.81], [5.131, 8.196, 6.168], [9.694, 6.668, 15.83], [7.151, 5.95, 8.315], [3.136, 3.356, 7.324], [7.186, 5.908, 12.617], [9.757, 3.975, 6.413], [0.308, 4.244, 11.598], [4.71, 3.02, 7.296], [4.581, 2.362, 11.284], [1.621, 4.424, 9.419], [0.182, 9.459, 6.375], [2.316, 7.725, 6.077], [6.136, 0.165, 8.044], [9.752, 8.157, 6.038], [8.655, 4.036, 7.601], [6.038, 0.501, 6.484], [1.732, 8.926, 11.472], [9.465, 2.635, 5.607], [2.25, 7.462, 11.122], [4.958, 1.707, 6.358], [1.26, 6.576, 5.658], [10.224, 6.617, 6.223], [4.027, 0.874, 11.582], [4.183, 5.508, 14.468], [5.831, 2.634, 10.27], [2.0, 6.796, 15.74], [5.891, 5.716, 7.326], [1.317, 1.88, 8.626], [0.708, 3.971, 7.13], [6.21, 10.398, 9.66], [6.348, 4.581, 12.28], [0.189, 0.71, 8.785], [9.818, 6.382, 7.794], [0.3, 10.504, 12.999], [0.458, 9.828, 7.951], [9.933, 0.17, 5.659], [6.808, 1.33, 10.266], [9.016, 1.282, 6.375], [4.781, 5.091, 11.978], [6.062, 6.858, 6.152], [0.101, 0.332, 10.356], [9.345, 1.273, 7.996], [4.539, 5.926, 8.218], [3.518, 7.536, 10.074], [2.402, 7.455, 7.687], [6.758, 9.73, 13.606], [9.585, 5.311, 5.484], [1.084, 10.428, 11.617], [0.675, 4.497, 16.189], [4.741, 8.423, 7.739], [4.703, 10.362, 10.48], [0.63, 5.957, 15.431], [5.104, 2.772, 8.841], [5.345, 10.239, 14.266], [5.697, 9.625, 5.662], [1.774, 3.389, 8.195], [1.001, 6.622, 10.565], [5.662, 4.224, 6.726], [6.532, 3.496, 13.482], [3.788, 7.325, 8.494], [6.974, 9.111, 10.116], [4.219, 4.698, 22.796], [7.719, 9.951, 22.814], [5.968, 2.034, 21.699], [7.719, 0.919, 21.422], [2.639, 7.515, 19.527], [2.289, 1.449, 15.604], [5.97, 8.656, 23.184], [4.22, 3.445, 21.211], [7.722, 8.7, 21.229], [1.298, 9.856, 17.256], [4.377, 8.962, 14.573], [5.966, 5.845, 23.229], [5.965, 0.6, 23.235], [9.585, 1.156, 15.607], [5.92, 2.278, 19.494], [6.02, 6.317, 17.849], [4.266, 8.961, 19.121], [9.353, 6.396, 17.982], [7.574, 10.257, 17.4], [4.219, 0.918, 21.414], [2.61, 6.379, 17.832], [0.666, 3.433, 19.196], [4.218, 9.952, 22.811], [0.718, 0.919, 21.415], [0.718, 4.7, 22.802], [7.704, 3.607, 19.024], [4.221, 8.698, 21.228], [0.578, 2.39, 15.675], [7.717, 4.698, 22.8], [5.991, 4.786, 19.281], [2.469, 0.602, 23.232], [7.734, 5.107, 17.479], [4.219, 7.636, 17.453], [0.662, 2.098, 17.677], [2.47, 7.288, 21.708], [9.465, 3.406, 23.175], [9.38, 2.299, 19.572], [4.228, 2.371, 17.474], [4.243, 3.678, 19.018], [0.783, 8.937, 19.048], [9.472, 8.658, 23.185], [7.79, 9.096, 19.158], [9.656, 4.758, 19.062], [2.509, 2.264, 19.53], [7.719, 6.174, 21.416], [9.468, 2.037, 21.703], [5.907, 7.557, 19.522], [9.47, 7.289, 21.71], [2.47, 5.847, 23.229], [5.99, 10.124, 19.351], [9.411, 7.581, 19.636], [2.479, 10.086, 19.46], [2.26, 4.723, 18.928], [2.47, 3.406, 23.167], [0.714, 3.446, 21.218], [9.47, 0.601, 23.236], [2.469, 2.035, 21.698], [7.718, 3.446, 21.214], [7.544, 2.371, 17.485], [9.468, 5.846, 23.23], [0.72, 6.171, 21.415], [9.6, 10.047, 18.998], [0.719, 8.697, 21.228], [2.544, 0.908, 17.872], [0.719, 9.953, 22.81], [5.969, 7.289, 21.708], [5.968, 3.404, 23.168], [5.963, 0.983, 17.755], [4.21, 10.312, 17.566], [0.714, 7.176, 17.93], [4.22, 6.171, 21.411], [2.469, 8.659, 23.182], [4.382, 2.881, 15.011], [6.059, 7.924, 11.861], [7.895, 8.71, 15.601], [4.454, 0.583, 13.129], [4.446, 7.194, 15.426], [1.902, 9.55, 14.932], [7.782, 7.662, 17.751], [8.622, 1.259, 13.343], [0.459, 5.669, 13.819], [4.293, 5.128, 17.469], [5.666, 0.785, 15.466], [9.174, 1.056, 17.701], [2.873, 6.776, 12.459], [0.07, 3.05, 13.8], [7.755, 5.116, 14.949], [6.306, 6.796, 15.828]]}, "run_times": ["melt and quench of 2 cells with the learned potential PET-MAD, 64 runs (160 atoms): 2,063 to 6,401 s each on 4 vCPUs (AMD EPYC, Intel Xeon).", "r²SCAN relaxation, 127 runs (160 atoms): 87 to 799 s each on 16 vCPUs (AMD EPYC, Intel Xeon).", "HSE06 single point, 4 runs (160 atoms): 402 to 529 s each on 16 vCPUs (AMD EPYC)."]}